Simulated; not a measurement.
{"property": "binding energies and charge levels of a defect pair", "host": "4H-SiC", "formula": "SiC", "space_group": "P6_3mc", "defect": "As on a site of Si next to Sc on a site of Si", "symbol": "As_Si–Sc_Si", "method": "The defects' values and the gaps are calculated by DFT, and not measured. The main ones are the hybrid HSE06's, with r²SCAN's beside them where those were obtained. The program is the DFT code, a plane-wave PAW code, at 420 eV, with one mean-value k-point in each supercell. In every functional the cell is held at r²SCAN's lattice, and the host's sites and the distances between them are r²SCAN's. At each charge r²SCAN relaxed many starts in the small cell (sites, bonds made or broken, spins and random moves), and the best of those in the main cell. HSE06 then relaxed the best few at the charges that might be stable, with further starts where a carrier might settle on one atom. In the main cell the lowest states' energies add r²SCAN's change from that k-point to a 2×2×2 mesh. Charged cells have Kumagai and Oba's correction (Phys. Rev. B 89, 195205), by our own code, with the static permittivity. Band edges are the perfect crystal's in the same functional, a hybrid's from a coarse mesh plus r²SCAN's change to a fine one, and they aren't shifted to the measured gap. As a check of the size, r²SCAN's lowest structures were relaxed again in the large cell. There is no spin–orbit coupling, dispersion term or vibrational energy. Each run's spin is collinear and fixed. Open shells with no net spin were tried only on dangling bonds in a covalent crystal, or where some moments had turned over by themselves. Holes on separate anions were mostly tried only with parallel spins, so their net spin is undecided.", "known_error": "Against 60 measured levels of pairs, most of them in Si and none a deep one in an oxide, this method's HSE06 missed by 0.09 eV on average and by at most 0.42, so close levels or spins may be in the wrong order, and 14 of the 60 came out metastable or at or beyond a band's edge. Against 18 measured binding energies HSE06 missed by 0.21 eV on average and by at most 0.74, nearly always binding too strongly. Other functionals' values weren't checked against measurements. Levels in wide-gap oxides and nitrides are probably less sure, since they move with the share of exact exchange. The large cell moved about 95% of r²SCAN's levels and bindings by 0.09 eV or less, though it tends to move a layered host's further. Searching 61 defects again, with three times the random moves, found a lower state in HSE06 for 5 of them, by 0.2 to 0.5 eV, and at 7 of 183 stable charges.", "definitions": "The two parts are nearest neighbours of their kinds of site, and an interstitial lies beside its partner or on an atom beside it. A binding energy is the separate parts' energy less the pair's, so it's positive where they attract. At a fixed charge the parts share it in the cheapest way that their counted states allow, which may leave a hole (h⁺) or an electron (e⁻) to the crystal. At a given Fermi level each has its own stable charge, and electrons come and go at that level. A neutral defect is the lowest of its neutral state and its charged ones with their carriers given to the crystal, at the band's edge or self-trapped. Each charge has the lowest sites, shape and spin that were found for it, so a level may join states on unlike sites. Levels are thermodynamic. Stable charges, structures and unlabelled values are HSE06's. A level at or just beyond an edge is of a localised state, and may lie inside the real gap, above all where HSE06's is too narrow. Another functional's values are for the same charges, from its own valence band, and may lie outside its own gap. They're left out where no such state was obtained in it, or its lowest isn't counted. A state isn't counted if a carrier has over 30% of its weight spread on the far half of the atoms, so shallow, hydrogen-like levels are missing, and such a donor or acceptor shows as charged across the gap. Nor is one in which the host breaks down at an extreme charge, by joining its anions with more holes than the parts bring or by further atoms leaving their sites, though most that have a milder charge's shape do count, as do most pairs with v_O at +2. Such states weren't searched in full. A state's energy is its cell's less the perfect cell's, with its electrons exchanged at the valence band's top and no reservoir for its atoms. Its nearest atoms are in Å from its middle. An atom's moment is the spin in its share of the cell, which can be a neighbour's dangling bond's. A small v is a vacancy.", "notes_with_values_in_HSE06_unless_they_name_another_method": ["Some of these results are doubtful; see the notes after them."], "band_gap_eV": {"HSE06": 3.14, "r2SCAN": 2.6}, "binding_energies": {"at_fixed_charge": [{"reaction": "As_Si(+1) + Sc_Si(0) → As_Si–Sc_Si(+1)", "binding_eV": {"HSE06": 0.12, "r2SCAN": 0.11, "r2SCAN_in_the_large_cell": 0.15}}, {"reaction": "As_Si(+1) + Sc_Si(-1) → As_Si–Sc_Si(0)", "binding_eV": {"HSE06": 0.39, "r2SCAN": 0.38, "r2SCAN_in_the_large_cell": 0.38}}], "by_fermi_level_in_HSE06": [{"fermi_level": "the valence band's top", "reaction": "As_Si(+1) + Sc_Si(0) → As_Si–Sc_Si(+1)", "binding_eV": {"HSE06": 0.12}}, {"fermi_level": "mid-gap", "reaction": "As_Si(+1) + Sc_Si(-1) → As_Si–Sc_Si(0)", "binding_eV": {"HSE06": 0.39}}, {"fermi_level": "the conduction band's bottom", "reaction": "As_Si(+1) + Sc_Si(-1) → As_Si–Sc_Si(0)", "binding_eV": {"HSE06": 0.39}}], "between_neutral_defects_in_HSE06": {"binding_eV": {"HSE06": 3.06}, "with_their_carriers_in_the_crystal": ["As_Si(+1)"]}, "further_apart_in_r2SCAN": {"charge": 0, "about": "Some pairings beyond nearest neighbours, on the nearest pair's kinds of site, each relaxed once at its spin, with no search. A negative energy means that it's bound more strongly.", "pairings": [{"sites_apart_Å": 4.36, "energy_above_the_nearest_pair_eV": {"r2SCAN": 0.06}}, {"sites_apart_Å": 4.36, "energy_above_the_nearest_pair_eV": {"r2SCAN": 0.07}}]}}, "stable_charges_in_HSE06": [1, 0], "charge_transition_levels": [{"transition": "(+1/0)", "above_valence_band_eV": {"HSE06": 0.2, "r2SCAN": -0.04, "r2SCAN_in_the_large_cell": -0.04}, "below_conduction_band_in_HSE06_eV": 2.94}], "parts_alone": {"As_Si": {"stable_charges_in_HSE06": [1], "charge_transition_levels": []}, "Sc_Si": {"stable_charges_in_HSE06": [0, -1], "charge_transition_levels": [{"transition": "(0/-1)", "above_valence_band_eV": {"HSE06": 0.47, "r2SCAN": 0.23, "r2SCAN_in_the_large_cell": 0.2}, "below_conduction_band_in_HSE06_eV": 2.67}], "levels_at_or_just_beyond_an_edge_in_HSE06": [{"transition": "(+1/0)", "above_valence_band_eV": {"HSE06": -0.04, "r2SCAN": -0.22}, "below_conduction_band_in_HSE06_eV": 3.18}]}}, "states": [{"method": "HSE06, with r²SCAN's change to the finer mesh in its energy", "charge": 2, "stable_for_fermi_levels_eV": null, "net_spin_μB": 0, "structure": "One Sc lies on a 4-fold site of Si, with 5 C at 2.08 to 2.82 Å. One As lies on a 4-fold site of Si, with 4 C at 1.89 to 1.94 Å. Those two atoms are 3.31 Å apart. Its largest moments, in μB, are 0.53 on C and -0.49 on C. With opposed moments it may be a broken-symmetry stand-in, in which case the true spin state and the gaps to other spins may differ.", "energy_eV": {"HSE06": -5716.658}, "of_which_Kumagai_Oba_correction_eV": 0.866}, {"method": "HSE06, with r²SCAN's change to the finer mesh in its energy", "charge": 1, "stable_for_fermi_levels_eV": [0.0, 0.2], "net_spin_μB": 1, "structure": "One As lies on a 4-fold site of Si, with 4 C at 1.88 to 1.94 Å. One Sc lies on a 4-fold site of Si, with 5 C at 2.09 to 2.89 Å. Those two atoms are 3.28 Å apart. Its largest moments, in μB, are 0.56 on C and 0.10 on Sc.", "energy_eV": {"HSE06": -5717.018}, "of_which_Kumagai_Oba_correction_eV": 0.277, "nearest_atoms": ["As 0.80 0.46 1.36", "Sc -0.80 -0.46 -1.36", "C -0.76 -0.44 0.82", "C 2.38 -0.44 0.71", "C 0.81 2.28 0.71", "C 0.82 0.47 3.29", "C 0.99 -1.41 -1.85", "C -0.72 1.56 -1.85", "C -2.60 -1.50 -1.91"], "next_state_found": {"method": "HSE06, with r²SCAN's change to the finer mesh in its energy", "higher_by_eV": {"HSE06": 0.05}, "net_spin_μB": 1, "structure": "One As lies on a 4-fold site of Si, with 4 C at 1.86 to 1.92 Å. One Sc lies on a 4-fold site of Si, with 4 C at 2.09 to 2.15 Å. Those two atoms are 3.21 Å apart. Its largest moments, in μB, are 0.56 on C and 0.10 on Sc."}}, {"method": "HSE06, with r²SCAN's change to the finer mesh in its energy", "charge": 0, "stable_for_fermi_levels_eV": [0.2, 3.14], "net_spin_μB": 0, "structure": "One As lies on a 4-fold site of Si, with 4 C at 1.87 to 1.94 Å. One Sc lies on a 4-fold site of Si, with 4 C at 2.09 to 2.17 Å. Those two atoms are 3.21 Å apart.", "energy_eV": {"HSE06": -5716.814}, "of_which_Kumagai_Oba_correction_eV": 0, "nearest_atoms": ["As 0.78 0.45 1.33", "Sc -0.78 -0.45 -1.33", "C -0.79 -0.45 0.83", "C 2.35 -0.45 0.67", "C 0.78 2.26 0.67", "C 0.79 0.46 3.27", "C -2.52 -1.45 -1.91", "C 0.98 -1.44 -1.91", "C -0.76 1.57 -1.91"], "next_state_found": {"method": "HSE06, with r²SCAN's change to the finer mesh in its energy", "higher_by_eV": {"HSE06": 0.26}, "net_spin_μB": 0, "structure": "One Sc lies on a 4-fold site of Si, with 4 C at 2.08 to 2.13 Å. One As lies on a 4-fold site of Si, with 4 C at 1.86 to 1.94 Å. Those two atoms are 3.15 Å apart."}}, {"method": "HSE06, with r²SCAN's change to the finer mesh in its energy", "charge": -2, "stable_for_fermi_levels_eV": null, "net_spin_μB": 0, "structure": "One As lies 0.58 Å from a 4-fold site of Si, with 3 C at 1.88 to 1.93 Å and 1 Sc at 2.64 Å. One Sc lies on a 4-fold site of Si, with 4 C at 2.11 to 2.18 Å and 1 As at 2.64 Å. Those two atoms are 2.64 Å apart.", "energy_eV": {"HSE06": -5709.663}, "of_which_Kumagai_Oba_correction_eV": 0.366}], "search": {"charges_tried": [-2, -1, 0, 1, 2, 3, 4], "r2SCAN_relaxations_in_the_small_cell": 369, "r2SCAN_relaxations_in_the_main_cell": 27, "HSE06_relaxations": 10}, "host_crystal": {"lattice": "relaxed in r²SCAN", "primitive_cell_Å": ["3.0775 0.0000 0.0000", "-1.5388 2.6652 0.0000", "0.0000 0.0000 10.0765"], "atoms_Å": ["Si 0.0000 0.0000 10.0762", "Si 0.0000 0.0000 5.0380", "Si 0.0000 1.7768 2.5194", "Si 1.5388 0.8884 7.5577", "C 0.0000 0.0000 1.8885", "C 0.0000 0.0000 6.9268", "C 0.0000 1.7768 4.4143", "C 1.5388 0.8884 9.4526"], "static_permittivity_in_r2SCAN_xx_yy_zz": [9.7, 9.7, 10.4], "supercells": {"small": {"atoms": 96, "nearest_image_Å": 10.7}, "main": {"atoms": 160, "nearest_image_Å": 12.3, "matrix": [[0, 4, 0], [2, -1, -1], [-5, -2, 0]], "k_point": [0.188, 0.145, 0.25]}, "large": {"atoms": 320, "nearest_image_Å": 15.9}}}, "notes_on_the_results": {"notes_with_values_in_HSE06_unless_they_name_another_method": ["Sc_Si(+1) has another spin within 0.1 eV, so its spin is undecided."]}, "run_times": ["search of many r²SCAN relaxations, four at a time, in the small cell, 11 runs (96 atoms): 406 to 1,241 s each on 16 vCPUs (AMD EPYC).", "r²SCAN relaxation, in the main cell, 31 runs: 28 to 130 s each on 8 vCPUs (AMD EPYC, Intel Xeon).", "HSE06 band edges, in the primitive cell (8 atoms): 8 s on 32 vCPUs (AMD EPYC).", "r²SCAN band edges, in the primitive cell, 2 runs (8 atoms): 6 to 10 s each on 32 vCPUs (AMD EPYC).", "HSE06 relaxation, in the main cell, 11 runs: 5 to 11 s each on one H100.", "r²SCAN single point, in the main cell on 2×2×2 k-points, 24 runs: 31 to 163 s each on 16 vCPUs (AMD EPYC).", "r²SCAN single point, in the main cell, 9 runs: 20 to 73 s each on 8 vCPUs (AMD EPYC, Intel Xeon).", "r²SCAN relaxation, in the large cell: 31 s on 32 vCPUs (AMD EPYC).", "r²SCAN relaxation, in the large cell, 2 runs: 5 to 7 s each on one H100."]}